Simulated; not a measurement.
{"formula": "Fe0.733Ta0.267B", "space_group": "Cmcm", "property": "random alloy", "of": {"alloy": "Fe1-xTaxB", "x": 0.267}, "method": {"name": "r²SCAN on a special quasirandom cell of 60 atoms, at 0 K and without the entropy of mixing", "program": "The DFT code, and icet 4.0 for the arrangement", "known_error": "We have no test on such alloys, and in our tests on eight alloys of two metals, the mixing energy missed the measured or fitted one by 17 meV per atom on average, and by 48 in Cu–Au."}, "notes": ["The cell's spins were started in the ferromagnetic order that was found for FeB. No other start was tried, so a lower state may exist, and a real alloy's spins may be disordered. The mixing energy is taken from each end member's own lowest state, which for TaB has no moments.", "In our tests on metals, r²SCAN made strong magnets' moments 14% too large on average, and gave moments to many that have no magnetic order, which can also shift a mixing energy.", "The distances are means over each shared site's 7 nearest atoms.", "r²SCAN puts the magnetic metals Cr, Fe and Co too low in energy beside many of their compounds, so one that has been made can seem unstable, most of all where that element is among its competing phases. In our tests, the formation energies of CoSb, Co₂P, Zr₂Co, HfCo₂, FeGe, FeSi and Cr₃Si lay about 0.1 to 0.2 eV per atom above measured ones, but those of Pt's alloys with Cr or Fe (CrPt₃, FePt, FePt₃ and Fe₃Pt) lay about as far below."], "values": {"mixing_energy_meV_per_atom": 114.6, "interaction_parameter_eV_per_shared_site": 1.172, "formation_energy_eV_per_atom": -0.316, "net_spin_moment_μB_per_atom": 0.81, "mean_sizes_of_spin_moments_in_atomic_spheres_μB": {"Fe": 2.27}, "density_g_per_cm3": 9.04, "volume_Å3_per_atom": 9.19, "volume_above_vegards_law_percent": 4.0, "mean_nearest_neighbour_distances_Å": {"Fe–B": 2.25, "Ta–B": 2.32}}, "structure": {"cell": {"a": 3.06, "b": 8.038, "c": 2.988}, "sites": [[{"Fe": 0.733, "Ta": 0.267}, "4c", 0, 0.1451, 0.25], ["B", "4c", 0, 0.4387, 0.25]], "relaxed_in": "r²SCAN", "starting_structure": "one between the relaxed FeB and TaB, both begun in the structure of FeB, which is a calculated one from the Materials Project"}, "ground_state": {"method": "r²SCAN", "program": "dft", "energy_above_hull_meV_per_atom": 139}, "notes_on_the_results": {"notes": ["Among measured and predicted phases the hull is of Fe2B (I4/mcm), Ta5B12 (R-3m) and Ta3B4 (Immm), and lies 24 meV per atom below the end members in this structure, from which the mixing energy is taken.", "The mixing energy takes the end members on the cell's own k-points, and would be 114.7 meV per atom with them on their usual meshes. In our tests on small cells of metals, the k-points left errors of up to 4 meV per atom in the mixing energy.", "The structure is the supercell's average, in FeB's symmetry, and the atoms lie up to 0.14 Å from its sites. A learned potential took the relaxation's first steps, and DFT finished it.", "The formation energy is relative to ferromagnetic bcc Fe, bcc Ta and α-rhombohedral B."]}, "run_times": {"this_property": ["r²SCAN single point, 12 runs: from 6 s (4 atoms, 270 k-points, spin-polarised) to 12 s (8 atoms, 720 k-points, spin-polarised, light settings) on 4 vCPUs (AMD EPYC), summing to 1.8 min.", "r²SCAN single point, 8 runs (spin-polarised): from 4 s (8 atoms, 720 k-points, light settings) to 7 s (8 atoms, 1,352 k-points) on 16 vCPUs (AMD EPYC), summing to 45 s.", "r²SCAN relaxation, 6 runs (spin-polarised): from 7 s (4 atoms, 1,200 k-points, 7 steps) to 17 s (16 atoms, 330 k-points, 9 steps) on 16 vCPUs (AMD EPYC), summing to 63 s.", "r²SCAN relaxation, 2 runs (4 atoms, 1,200 k-points): 6 s (2 steps) and 24 s (8 steps) on 4 vCPUs (AMD EPYC).", "r²SCAN single point with band energies (4 atoms, 6,912 k-points, bands at 1,002 k-points, spin-polarised): 8 s on 16 vCPUs (AMD EPYC).", "The learned potential PET-MAD, first guess at the structure, which DFT may not use (4 atoms): 9 s on 4 vCPUs (AMD EPYC).", "r²SCAN single point, 5 runs (4 atoms): from 4 s (200 k-points, spin-polarised) to 6 s (972 k-points, spin-polarised, light settings) on 4 vCPUs (AMD EPYC), summing to 23 s.", "r²SCAN single point, 3 runs: from 10 s (4 atoms, 2,700 k-points) to 5.3 min (60 atoms, 180 k-points, spin-polarised) on 16 vCPUs, summing to 5.7 min.", "r²SCAN relaxation, 3 runs (4 atoms): from 5 s (270 k-points, 6 steps) to 6 s (864 k-points, 4 steps) on 4 vCPUs (AMD EPYC), summing to 16 s.", "r²SCAN relaxation, 2 runs (6 steps): 8 s (4 atoms, 4,480 k-points) and 3.6 min (60 atoms, 80 k-points, spin-polarised) on 16 vCPUs (AMD EPYC).", "r²SCAN single point with band energies (4 atoms, 972 k-points, bands at 704 k-points): 6 s on 4 vCPUs (AMD EPYC).", "The learned potential PET-OMat, relaxations of the shaken end members, with the choice of their supercell (60 atoms): 17 s on 4 vCPUs (AMD EPYC).", "icet and the learned potential PET-OMat, search for a special quasirandom structure, and its relaxation to start DFT from (60 atoms): 25 s on 4 vCPUs (AMD EPYC).", "Together these used 3.3 vCPU-hours.", "Its runs, timed or not, include those on its pure end members."]}}